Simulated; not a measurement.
{"formula": "Y4GaSn3", "space_group": "Pmm2", "property": "relaxed structure and formation energy", "method": {"name": "r²SCAN", "program": "dft", "known_error": "On alloys and other crystals with few anions or none in our tests, it missed measured formation enthalpies by 0.05 eV per atom and volumes by 1.5% on average. Its competing phases and elements may have used any of our builds. Put on one zero, their energies agreed within 0.13 meV per atom in nine of ten, but about one magnetic run in fifty ended in another state."}, "notes": ["A learned potential took the relaxation's first steps, and DFT finished it. No distortion of lower symmetry was looked for, except any that an order of spins or orbitals brings, so the crystal may be unstable against one.", "The values with spin–orbit coupling rest on a further run, with no atom moved. All the others leave it out.", "The hull is built from a list of measured and predicted phases of these elements, in the same method. Most of those were relaxed by a learned potential and then loosely by DFT, which in a few left the potential's cell as it was.", "In our tests the cohesive energies of 22 transition metals missed by 0.4 eV per atom on average, and a compound carries its elements' errors in proportion.", "The states at the Fermi level are averaged over about 0.1 eV.", "A label such as Y1 counts that element's sites, in the structure's order.", "The formation energy is relative to hcp Y (ferromagnetic in r²SCAN, unlike the real metal; the moments lower that metal by about 40 meV per Y atom), α-Ga and grey Sn.", "Our list of phases has no other structure of this formula, so none was compared.", "r²SCAN puts grey tin, the reference for Sn, about 0.1 eV per atom too far below white tin, the metal (against the real difference in Mehl et al., arXiv:2010.07168). So a metal's formation energy can be about 0.1 eV too high for each Sn atom, as our fit to measured intermetallics also finds, with a wide scatter. That changes its energy above the hull only where elemental Sn is a competing phase."], "values": {"formation_energy_eV_per_atom": -0.835, "energy_above_hull_meV_per_atom": 24, "cohesive_energy_eV_per_atom": 4.47, "band_gap_eV": 0.0, "states_at_fermi_level_per_eV_per_atom": 0.56, "unenhanced_sommerfeld_coefficient_mJ_per_K2_per_mol_of_atoms": 1.32, "density_g_per_cm3": 6.08, "volume_Å3_per_atom": 26.66, "magnetic_order": "none", "formation_energy_with_spin_orbit_eV_per_atom": -0.836, "band_gap_with_spin_orbit_eV": 0.0, "states_at_fermi_level_with_spin_orbit_per_eV_per_atom": 0.56, "dimensions_of_bonding": 3, "is_polar": true, "nearest_neighbours_Å": {"Ga–Sn": 2.82, "Sn–Sn": 2.97, "Y–Ga": 3.03, "Y–Sn": 3.09}, "neighbours": {"Y1": "1 Ga at 3.03 Å, 6 Sn (4 at 3.14 and 2 at 3.50 Å) and 2 Y at 3.81 Å", "Y2": "5 Sn (1 at 3.10 and 4 at 3.14 Å), 2 Ga at 3.34 Å and 2 Y at 3.66 Å", "Y3": "7 Sn (4 at 3.12, 1 at 3.19 and 2 at 3.43 Å) and 2 Y at 3.81 Å", "Y4": "3 Sn (1 at 3.09 and 2 at 3.29 Å), 4 Ga at 3.12 Å and 2 Y at 3.66 Å", "Ga": "2 Sn at 2.82 Å and 7 Y (1 at 3.03, 4 at 3.12 and 2 at 3.34 Å)", "Sn1": "2 Sn at 2.97 Å and 7 Y (1 at 3.10, 4 at 3.12 and 2 at 3.50 Å)", "Sn2": "2 Ga at 2.82 Å (97° apart) and 7 Y (4 at 3.14, 1 at 3.19 and 2 at 3.29 Å)", "Sn3": "2 Sn at 2.97 Å and 7 Y (1 at 3.09, 4 at 3.14 and 2 at 3.43 Å)"}, "lowest_mixture_of_other_formulas": [{"formula": "Y5Sn4", "space_group": "Pnma", "share_of_atoms": 0.562, "formation_energy_eV_per_atom": -0.891, "structure_is_from": "the Materials Project"}, {"formula": "YSn", "space_group": "Cmcm", "share_of_atoms": 0.25, "formation_energy_eV_per_atom": -0.853, "structure_is_by_analogy": true}, {"formula": "YGa2", "space_group": "P6/mmm", "share_of_atoms": 0.188, "formation_energy_eV_per_atom": -0.773, "structure_is_from": "the Materials Project"}], "energy_above_that_mixture_meV_per_atom": 24}, "structure": {"cell": {"a": 4.207, "b": 4.5, "c": 11.267}, "sites": [["Y", "1a", 0, 0, 0], ["Y", "1b", 0, 0.5, 0.5124], ["Y", "1c", 0.5, 0, 0.2821], ["Y", "1d", 0.5, 0.5, 0.7778], ["Ga", "1a", 0, 0, 0.7314], ["Sn", "1b", 0, 0.5, 0.2375], ["Sn", "1c", 0.5, 0, 0.5649], ["Sn", "1d", 0.5, 0.5, 0.0519]], "relaxed_in": "r²SCAN", "before_relaxation": {"source": "a guess, made by putting other elements into a structure that a learned potential had relaxed, and scaling its cell", "space_group": "Pmm2", "cell": {"a": 4.16, "b": 4.513, "c": 11.286}, "sites": [["Y", "1a", 0, 0, 0], ["Y", "1b", 0, 0.5, 0.4983], ["Y", "1c", 0.5, 0, 0.2754], ["Y", "1d", 0.5, 0.5, 0.7768], ["Ga", "1a", 0, 0, 0.7172], ["Sn", "1b", 0, 0.5, 0.2229], ["Sn", "1c", 0.5, 0, 0.5572], ["Sn", "1d", 0.5, 0.5, 0.0537]]}}, "notes_on_the_results": {"notes": ["No lower state came from starting with parallel or opposed spins."]}, "run_times": {"relaxation_and_ground_state": ["The learned potential PET-MAD, first guess at the structure, which DFT may not use (8 atoms): 15 s on 4 vCPUs (AMD EPYC).", "r²SCAN single point, 13 runs (8 atoms): from 12 s (168 k-points, light settings) to 52 s (168 k-points, spin-polarised, light settings) on 4 vCPUs (AMD EPYC), summing to 8.2 min.", "r²SCAN relaxation, 2 runs (8 atoms): 14 s (196 k-points, 5 steps) and 21 s (432 k-points, 4 steps) on 16 vCPUs (AMD EPYC).", "r²SCAN single point with band energies (8 atoms, 200 k-points, bands at 207 k-points): 11 s on 16 vCPUs (AMD EPYC).", "r²SCAN single point with density of states (8 atoms, 96 k-points, 768-point k-mesh for the density of states): 32 s on 4 vCPUs (AMD EPYC).", "r²SCAN+SOC single point with density of states (8 atoms, 96 k-points, 768-point k-mesh for the density of states): 34 s on 16 vCPUs (AMD EPYC).", "Together these used 57 vCPU-minutes."]}}